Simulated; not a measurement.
{"formula": "KGeAsSe3", "space_group": "P2_1/m", "property": "band gap", "method": {"name": "HSE06, without phonons or spin–orbit coupling, but for the values that name the coupling", "program": "dft", "known_error": "In our tests on 150 semiconductors to which it gave 1 to 4 eV, HSE06 missed the measured gap by 0.3 eV on average, and was up to about 1 eV too narrow in ionic ones."}, "notes": ["HSE06's band edges were sought on its k-mesh, at points where the ground state's bands lie at or near their edges, and where its own levels pointed to a narrower gap. So a place that symmetry doesn't fix is usually taken from those bands, and is only rough.", "Coordinates of k are in the reciprocal axes of the conventional cell."], "structure": {"cell": {"a": 8.392, "b": 3.858, "c": 10.589, "beta": 110.83}, "sites": [["K", "2e", 0.2315, 0.25, 0.2751], ["Ge", "2e", 0.1297, 0.25, 0.5533], ["As", "2e", 0.6338, 0.25, 0.149], ["Se", "2e", 0.124, 0.25, 0.7859], ["Se", "2e", 0.6077, 0.25, 0.9046], ["Se", "2e", 0.6574, 0.25, 0.4269]], "relaxed_in": "r²SCAN+rVV10", "starting_structure": "a calculated one from the Alexandria database"}, "values": {"band_gap_eV": 1.11, "gap_type": "indirect", "valence_top_at": "near k = (0, 0.06, 0)", "conduction_bottom_at": "near k = (0.11, 0, −0.32)", "least_direct_gap_eV": 1.22, "least_direct_gap_at": "near k = (0.03, 0, −0.18)", "band_gap_with_spin_orbit_eV": 1.09}, "ground_state": {"method": "r²SCAN+rVV10", "program": "dft", "energy_above_hull_meV_per_atom": 95, "band_gap_eV": 0.86, "magnetic_order": "none"}, "notes_on_the_results": {"notes": ["At their nearest, the two edges' k-points lie 0.21 Å⁻¹ apart.", "The gap with spin–orbit coupling is HSE06's, less the 0.02 eV that the coupling takes from the gap in r²SCAN on this structure."]}, "run_times": {"this_property": ["HSE06 single point with band energies (12 atoms, 48 k-points, bands at 8 k-points): 1.8 min on 16 vCPUs (Intel Xeon).", "r²SCAN single point, 2 runs (12 atoms): 15 s (36 k-points) and 16 s (120 k-points) on 4 vCPUs (Intel Xeon).", "r²SCAN single point with band energies, 3 runs (12 atoms, 70 k-points): from 7 s (bands at 37 k-points) to 37 s (bands at 142 k-points) on 16 vCPUs (Intel Xeon), summing to 61 s.", "r²SCAN single point with band energies (12 atoms, 70 k-points, bands at 10 k-points): 20 s on 4 vCPUs (Intel Xeon).", "r²SCAN+SOC single point with band energies (12 atoms, 48 k-points, with a search for the band edges over many further k-points): 32 s on 16 vCPUs (Intel Xeon).", "Together these used 57 vCPU-minutes.", "Of these, the runs added for a study of the band edges with spin–orbit coupling (methods run: r²SCAN, r²SCAN+SOC) used 28 vCPU-minutes.", "A calculation may also rest on runs that weren't added for it."]}}